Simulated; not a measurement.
{"formula": "Ba3CaAm2O9", "space_group": "P-3m1", "property": "Bader charges", "method": {"name": "r²SCAN, with Bader's analysis of the density", "program": "our DFT code", "known_error": "In our tests on over 100 crystals, our DFT code's and VASP's mean charges of an element differed by 0.01 e in the median, and by about 0.3 e at most, in perchlorates, where our DFT code's match a calculation with all the electrons."}, "notes": ["A Bader charge is not an oxidation state: in a salt it's usually smaller, and in an alloy it also counts how the atoms share the space.", "Our own script averages the atoms' charges, and gives any maximum of the density on a bond between two like atoms of a non-metal or metalloid to those atoms.", "The values leave out spin–orbit coupling.", "The remaining notes are on the crystal's structure and ground state.", "Nearly all the compounds of Am from which the hull is built are copies of like elements' compounds, so a missing competing phase is likelier than usual.", "A partly filled 5f shell has several states in r²SCAN, and a calculation can end in one that is up to 0.1 eV per atom above the lowest, with another gap and another ranking of the magnetic orders. In our tests against measurement, r²SCAN bound trivalent americium too weakly, by about 0.8 eV for each Am atom, and tetravalent by 0.4. So it can make americium divalent where it really isn't.", "r²SCAN puts the filled 5f levels of americium too high and the empty ones too low, so the real gap may be much wider than r²SCAN's, as it was by 1.5 to 2 eV in our tests of three dioxides.", "With spin–orbit coupling a gap in r²SCAN is usually too narrow, so it needn't be nearer the real one than the gap without.", "r²SCAN can choose the wrong magnetic order, or give one to a crystal that really has none."], "caution": "The crystal's structure or ground state is in some doubt; see the notes after the results.", "structure": {"cell": {"a": 6.12, "c": 7.518}, "sites": [["Ba", "1a", 0, 0, 0], ["Ba", "2d", "1/3", "2/3", 0.3481], ["Ca", "1b", 0, 0, 0.5], ["Am", "2d", "1/3", "2/3", 0.8343], ["O", "3e", 0.5, 0, 0], ["O", "6i", 0.1745, 0.8255, 0.6751]], "relaxed_in": "r²SCAN", "starting_structure": "a guess, made by putting other elements into another crystal's structure, with its cell estimated from like compounds, by learned potentials and a fit to DFT's volumes"}, "values": {"mean_charges_e": {"Ba": 1.6, "Ca": 1.56, "Am": 2.39, "O": -1.24}, "mean_basin_volumes_Å3": {"Ba": 24.4, "Ca": 10.8, "Am": 14.0, "O": 14.6}}, "ground_state": {"method": "r²SCAN", "program": "our DFT code", "energy_above_hull_meV_per_atom": 0, "magnetic_order": "antiferromagnetic"}, "notes_on_the_results": {"notes": ["The remaining notes are on the crystal's structure and ground state.", "The ground state's moments on americium are the spins alone, without the orbital moments that spin–orbit coupling brings. The real moments on americium, and their order, may be quite different, or they may vanish."]}, "run_times": {"this_property": ["Our DFT code, r²SCAN single point with Bader charges (15 atoms, 144 k-points, spin-polarised): 1.8 min on 4 vCPUs (Intel Xeon)."]}}